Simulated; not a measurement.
{"formula": "K2ReH9", "space_group": "P-62m", "property": "orbital make-up of the electronic states", "method": {"name": "r²SCAN, with Löwdin's projections of the states", "program": "our DFT code", "known_error": "In our tests on 61 crystals, our DFT code and VASP agreed within 0.05 eV on a centre and 1 point on a share nine times in ten, but another choice of orbitals often changes a share by 10 to 60% of itself, and typically moves a centre by 0.1 eV, or by 0.3 for an early metal's d and 0.7 for a metal's p."}, "notes": ["Our DFT code projects the states on free atoms' orbitals, made orthogonal by Löwdin's method, and our own script averages over energy, so counts and shares are approximate.", "A shell's centre is the mean energy of the middle 80% of its filled states, over all its element's atoms, and its marks are the means around their 10% and 90% points. Its count includes its share of the bonds, so a formally empty shell has one too.", "Energies are from the valence-band top, and states are counted down to −12 eV, or −17 for K 3p. A shell may have gaps between its marks, so its centre is a mean and needn't be a level. Weight in a distant band can pull a mark far out, and the centre too.", "The shares of the highest filled and the lowest empty state are means over any states that are degenerate with them. Those within 0.3 eV can differ, since a flatter band nearby can outweigh that state.", "The rest of the states lies in shells that aren't named, such as most elements' outer s, or in no orbital, as between the atoms. Most metals' empty p shells aren't projected on, so their neighbours' counts and shares take in part of that weight.", "These states are calculated without spin–orbit coupling, which would split Re 5d.", "The remaining notes are on the crystal's structure and ground state.", "The gap in r²SCAN is typically 20 to 30% too narrow, by our tests.", "With spin–orbit coupling a gap in r²SCAN is usually too narrow, so it needn't be nearer the real one than the gap without."], "structure": {"cell": {"a": 9.508, "c": 5.516}, "sites": [["K", "3f", 0.408, 0, 0], ["K", "3g", 0.7372, 0, 0.5], ["Re", "1a", 0, 0, 0], ["Re", "2d", "1/3", "2/3", 0.5], ["H", "3f", 0.8241, 0, 0], ["H", "6i", 0.1271, 0, 0.2155], ["H", "6k", 0.1435, 0.51, 0.5], ["H", "12l", 0.2228, 0.6909, 0.2786]], "relaxed_in": "r²SCAN", "starting_structure": "a measured one from the Crystallography Open Database"}, "values": {"filled_shells": {"K 3p": {"electrons_per_atom": 6.0, "centre_eV": -11.39, "lower_mark_eV": -11.6, "upper_mark_eV": -11.2}, "Re 5d": {"electrons_per_atom": 6.1, "centre_eV": -1.24, "lower_mark_eV": -1.9, "upper_mark_eV": -0.2}, "H 1s": {"electrons_per_atom": 1.2, "centre_eV": -1.24, "lower_mark_eV": -4.1, "upper_mark_eV": -0.2}}, "shares_within_0.3_eV_of_the_valence_band_top_percent": {"H 1s": 66, "Re 5d": 30, "the rest": 3}, "shares_within_0.3_eV_of_the_conduction_band_bottom_percent": {"H 1s": 36, "Re 5d": 27, "the rest": 36}, "shares_of_the_highest_filled_state_percent": {"H 1s": 76, "Re 5d": 20, "the rest": 3}, "shares_of_the_lowest_empty_state_percent": {"H 1s": 38, "Re 5d": 28, "the rest": 34}}, "ground_state": {"method": "r²SCAN", "program": "our DFT code", "energy_above_hull_meV_per_atom": 0, "magnetic_order": "none"}, "notes_on_the_results": {"notes": ["The highest energy at which K 3p holds most of the states is −11.14 eV, and the next band begins 5.50 eV above that."]}, "run_times": {"this_property": ["Our DFT code, r²SCAN single point with density of states (36 atoms, 45 k-points, 490-point k-mesh for the density of states): 44 s on 16 vCPUs (Intel Xeon)."]}}